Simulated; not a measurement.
{"formula": "AgZn4", "space_group": "Immm", "property": "plasma frequency and Fermi velocity", "method": {"name": "r²SCAN", "program": "The DFT code and BoltzTraP2 26.3.1", "known_error": "In our tests on 28 metals, its plasma frequencies missed the measured ones by 13% in the median and were mostly too high, most of all in the magnets Fe and FeSn, at 1.7 and 2.6 times the measured."}, "notes": ["BoltzTraP2 interpolated the bands from 3591 irreducible k-points. The sums over the Fermi surface are at 300 K, without spin–orbit coupling. The plasma frequency is Drude's, unscreened. All electrons are taken to have one mean free path λ, which isn't calculated. Correlations that make electrons heavier are left out."], "structure": {"cell": {"a": 2.922, "b": 3.766, "c": 13.466}, "sites": [["Ag", "2a", 0, 0, 0], ["Zn", "4i", 0, 0, 0.2018], ["Zn", "4i", 0, 0, 0.3961]], "relaxed_in": "r²SCAN", "starting_structure": "a calculated one from the Alexandria database"}, "values": {"plasma_frequency_eV": 8.64, "rms_fermi_velocity_1e5_m_per_s": 13.1, "resistivity_times_mean_free_path_1e-16_ohm_m2": 9.03, "lowest_plasma_frequency_eV": 7.52, "highest_plasma_frequency_eV": 9.35, "resistivity_times_mean_free_path_along_best_axis_1e-16_ohm_m2": 7.94, "resistivity_times_mean_free_path_along_worst_axis_1e-16_ohm_m2": 11.5}, "ground_state": {"method": "r²SCAN", "program": "dft", "energy_above_hull_meV_per_atom": 39, "magnetic_order": "none"}, "notes_on_the_results": {"notes": ["The plasma frequency is 9.35 eV along b, 8.94 along a and 7.52 along c, with a root mean square of 8.64. On their own k-mesh, these sums have 0.25 states per eV and atom at the Fermi level.", "The resistivity times λ is 7.94 × 10⁻¹⁶ Ω m² along b, 8.40 along a and 11.5 along c, with a harmonic mean of 9.03."]}, "run_times": {"this_property": ["r²SCAN single point with band energies, 5 runs (5 atoms, 640 k-points): from 16 s (bands at 320 k-points) to 27 s (bands at 507 k-points) on 4 vCPUs (AMD EPYC), summing to 95 s.", "r²SCAN single point with band energies, 4 runs (5 atoms, 640 k-points): from 11 s to 15 s (both of those: bands at 1,197 k-points) on 16 vCPUs (AMD EPYC), summing to 51 s.", "BoltzTraP2, band interpolation and Boltzmann transport, 3 runs (5 atoms, 4 bands): from 10 s (176 irreducible k-points) to 20 s (1,163 irreducible k-points) on 4 vCPUs (AMD EPYC), summing to 42 s.", "BoltzTraP2, band interpolation and Boltzmann transport (5 atoms, 4 bands, 3,591 irreducible k-points): 56 s on 32 vCPUs (AMD EPYC).", "Together these used 53 vCPU-minutes."]}}